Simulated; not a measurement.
{"formula": "ZrMoN", "space_group": "P4/nmm", "property": "optical response and colour of a metal", "method": {"name": "r²SCAN", "program": "dft", "known_error": "In our tests on 21 metals, its reflectance near 633 nm missed the measured one by 4 percentage points in the median, but by 19 to 28 in copper, TiN and AuAl₂, and in an earlier test by 38 in VN."}, "notes": ["The spectrum is that of independent particles, without local fields or spin–orbit coupling. The free electrons' damping isn't calculated, but taken as 0.1 eV. The transitions between bands are smeared by 0.1 eV, and their lifetimes, which would smooth peaks and dips, are left out.", "A reflectance is a flat surface's at normal incidence, and the colour is that of its mirror reflection in daylight. They and ε are means over polarisations. The film is free-standing and has that mean ε, and the sunlight is AM1.5G. The sphere is far smaller than the wavelength, and a value for a range is a mean over photon energy. The dip is the lowest clear local minimum from 390 to 750 nm, and its place is only rough.", "The lowest plasmon is taken as the first energy at which ε₁ rises through zero with an ε₂ under 2, or under 5 if that zero is sharp. The strongest peak of energy loss can lie far higher. Over 8 eV ε₁ often grazes zero, so the plasmon can be many eV wide, and another zero could have counted. Its energy hasn't been tested against measurement."], "values": {"unscreened_plasma_energy_of_free_electrons_eV": 5.03, "least_unscreened_plasma_energy_over_polarisations_eV": 4.71, "polarisation_of_plasmon_and_onset": "none, as they are those of the mean ε", "lowest_plasmon_eV": 15.54, "interband_onset_eV": null, "reflectance_percent": {"450 nm": 48, "550 nm": 41, "633 nm": 43, "650 nm": 45}, "permittivity_at_633_nm": {"ε1": 4.5, "ε2": 13}, "dip_in_reflectance": {"wavelength_nm": 570, "reflectance_percent": 40}, "interband_ε2": {"0.5 eV": 29, "0.75 eV": 17, "1 eV": 11, "1.25 eV": 15, "1.5 eV": 21, "2 eV": 12, "3 eV": 19, "5 eV": 12}, "colour_CIELAB": {"L*": 71, "a*": 2, "b*": -7, "C*": 7}, "sunlight_absorbed_by_an_opaque_piece_percent": 48, "daylight_through_a_10_nm_film_percent": 32, "width_of_hyperbolic_range_eV": 0.0, "absorption_of_a_small_sphere_in_water_um2_per_um3": {"400 to 700 nm": 11, "700 to 1350 nm": 6.8}, "mean_interband_ε2_from_800_to_2500_nm": 17}, "structure": {"origin_choice": 2, "cell": {"a": 3.215, "c": 7.812}, "sites": [["Zr", "2c", 0.25, 0.25, 0.1567], ["Mo", "2c", 0.25, 0.25, 0.5839], ["N", "2c", 0.25, 0.25, 0.8654]], "relaxed_in": "r²SCAN", "starting_structure": "a calculated one from the Alexandria database"}, "ground_state": {"method": "r²SCAN", "program": "dft", "energy_above_hull_meV_per_atom": 27, "magnetic_order": "none"}, "notes_on_the_results": {"notes": ["The free electrons' plasma energy is 5.03 eV (5.2 across c and 4.7 along c). The mean ε₁ first rises through zero at 1.09 eV, but with an ε₂ of 15 that is too damped to count as a plasmon. The lowest zero that is sharp, or has little loss, is the plasmon at 15.54 eV.", "Up to 8 eV, the mean ε₂ of the transitions between bands has local peaks of 21 at 1.6 eV, 20 at 2.8 eV and 18 at 3.8 eV. It is already over 1 at 0.3 eV, the lowest energy that is looked at, so no onset is given. A clear window, in which it stays under 1 just above the plasmon, is looked for only where the plasmon lies under 5 eV.", "At 633 nm, depending on the polarisation, it reflects 45% across c and 39% along c, a contrast of 6 points.", "Between 0.5 and 5 eV, a small sphere of it in water absorbs with its most prominent peak at 3.36 eV, where its cross-section for each volume is 23 μm² per μm³ and ε is 3.1 + 12i for the polarisation that absorbs most. By 5 eV that cross-section has risen further, to 40. The sphere's plasmon needs ε₁ near −3.5 and a small ε₂.", "From 3.95 eV to 4.47 eV, ε₁ is negative for one polarisation and positive for another, and that is the widest of several such stretches. But to count as hyperbolic it has to be larger in size than ε₂ in both, and no such range is 0.05 eV wide. Within that stretch it comes nearest at 4.38 eV, where ε is −1.4 + 14i across c and 1.6 + 17i along c."]}, "run_times": {"this_property": ["r²SCAN single point with independent-particle optics (6 atoms, 726 k-points, 46 empty bands): 5.0 min on 4 vCPUs (AMD EPYC)."]}}